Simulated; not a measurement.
{"formula": "Sr2CuAg", "space_group": "Amm2", "property": "relaxed structure and formation energy", "method": {"name": "r²SCAN", "program": "dft", "known_error": "On alloys and other crystals with few anions or none in our tests, it missed measured formation enthalpies by 0.05 eV per atom and volumes by 1.5% on average. Its competing phases and elements may have used any of our builds. Put on one zero, their energies agreed within 0.13 meV per atom in nine of ten, but about one magnetic run in fifty ended in another state."}, "notes": ["A learned potential took the relaxation's first steps, and DFT finished it. No distortion of lower symmetry was looked for, except any that an order of spins or orbitals brings, so the crystal may be unstable against one.", "The hull is built from a list of measured and predicted phases of these elements, in the same method. Most of those were relaxed by a learned potential and then loosely by DFT, which in a few left the potential's cell as it was.", "In our tests the cohesive energies of 22 transition metals missed by 0.4 eV per atom on average, and a compound carries its elements' errors in proportion.", "The states at the Fermi level are averaged over about 0.1 eV.", "A label such as Sr1 counts that element's sites, in the structure's order.", "The formation energy is relative to fcc Sr (ferromagnetic in r²SCAN, unlike the real metal; the moments lower that metal by about 8 meV per Sr atom), fcc Cu and fcc Ag."], "structure": {"cell": {"a": 4.584, "b": 4.464, "c": 11.725}, "sites": [["Sr", "2a", 0, 0, 0], ["Sr", "2b", 0.5, 0, 0.2802], ["Cu", "2a", 0, 0, 0.7001], ["Ag", "2b", 0.5, 0, 0.5797]], "relaxed_in": "r²SCAN", "before_relaxation": {"source": "a calculated one from the Alexandria database", "space_group": "Amm2", "cell": {"a": 4.569, "b": 4.461, "c": 12.003}, "sites": [["Sr", "2a", 0, 0, 0], ["Sr", "2b", 0.5, 0, 0.2801], ["Cu", "2a", 0, 0, 0.7043], ["Ag", "2b", 0.5, 0, 0.5768]]}}, "values": {"formation_energy_eV_per_atom": -0.147, "energy_above_hull_meV_per_atom": 36, "cohesive_energy_eV_per_atom": 2.74, "band_gap_eV": 0.0, "states_at_fermi_level_per_eV_per_atom": 0.59, "unenhanced_sommerfeld_coefficient_mJ_per_K2_per_mol_of_atoms": 1.38, "density_g_per_cm3": 4.8, "volume_Å3_per_atom": 29.99, "magnetic_order": "none", "dimensions_of_bonding": 3, "is_polar": true, "nearest_neighbours_Å": {"Cu–Ag": 2.69, "Sr–Ag": 3.24, "Sr–Cu": 3.24}, "neighbours": {"Sr1": "3 Cu (2 at 3.24 and 1 at 3.52 Å), 4 Ag at 3.33 Å and 6 Sr (2 at 4.01 and 4 at 4.11 Å)", "Sr2": "3 Ag (2 at 3.24 and 1 at 3.51 Å), 4 Cu at 3.33 Å and 6 Sr (2 at 4.01 and 4 at 4.11 Å)", "Cu": "2 Ag at 2.69 Å (117° apart) and 7 Sr (2 at 3.24, 4 at 3.33 and 1 at 3.52 Å)", "Ag": "2 Cu at 2.69 Å (117° apart) and 7 Sr (2 at 3.24, 4 at 3.33 and 1 at 3.51 Å)"}, "lowest_mixture_of_other_formulas": [{"formula": "SrAg", "space_group": "Pnma", "share_of_atoms": 0.5, "formation_energy_eV_per_atom": -0.289, "structure_is_from": "the Materials Project"}, {"formula": "SrCu", "space_group": "P6_3/mmc", "share_of_atoms": 0.5, "formation_energy_eV_per_atom": -0.076, "structure_is_from": "the Materials Project"}], "energy_above_that_mixture_meV_per_atom": 36}, "notes_on_the_results": {"notes": ["Another structure of this formula, one from Alexandria in space group P2_1/m, is level with the crystal, and has nearly the same volume.", "No lower state came from starting with parallel or opposed spins."]}, "run_times": {"relaxation_and_ground_state": ["The learned potential PET-MAD, first guess at the structure, which DFT may not use (4 atoms): 15 s on 4 vCPUs (AMD EPYC).", "r²SCAN single point, 10 runs: from 8 s (4 atoms, 270 k-points, light settings) to 52 s (8 atoms, 144 k-points, spin-polarised, light settings) on 4 vCPUs (AMD EPYC), summing to 3.5 min.", "r²SCAN single point (8 atoms, 144 k-points, spin-polarised, light settings): 15 s on 16 vCPUs (AMD EPYC).", "r²SCAN relaxation (4 atoms, 320 k-points, 4 steps): 16 s on 4 vCPUs (AMD EPYC).", "r²SCAN relaxation (4 atoms, 1,920 k-points, 4 steps): 25 s on 16 vCPUs (AMD EPYC).", "r²SCAN single point with band energies (4 atoms, 420 k-points, bands at 304 k-points): 29 s on 4 vCPUs (AMD EPYC).", "Together these used 28 vCPU-minutes."]}}